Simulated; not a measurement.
{"material": "amorphous SiO₂/largely crystalline HfO₂ with an oxide layer of Y, at 3.6×10¹⁴ cations/cm²", "family": "thinner and thicker dipole layers between amorphous silica and largely crystalline hafnia", "design": {"dopant": "Y", "codopant": null, "share": 50, "cations": 4}, "added_cations_1e14_per_cm2": {"Y": 3.63}, "method": "Learned potentials made this structure. NEP89 quenched the two films, and PET-MAD relaxed them, and then, with every mass set to 25 u, melted the middle of the stack at 5000 K, held it at 3200 K for 4.5 ps, cooled it to 1400 K in 9 ps and then to 100 K, and relaxed it. r²SCAN at 500 eV (PAW, Γ point, dipole correction) then relaxed it for up to 12 steps, towards 0.12 eV/Å. Atoms tagged 0 stayed where the potentials put them, and those tagged 2 moved as one body. The undoped stacks' and crystalline oxides' values were calculated beforehand in the DFT code, with the same PAW files. A threshold shift is the vacuum step of a blank, which is the same stack with a layer of HfO₂, less this stack's. The blank's layer has as many cations as this one. What HSE06 adds to the blank is taken from a blank with eight. No cell was tested for whether bonds still join the silica to the hafnia.", "check_against_measurements": "At this dose the method failed its check. With La, Al and Y, mean shifts from the blank were 0.165 V off, where predicting no shift gives 0.166, though the three came out in the measured order. From the stack with no layer, which wasn't the check's zero, they were 0.05 V off. The measured values were interpolated or scaled from other doses, and the other elements and quantities are unchecked at this one. Measured with Y alone, in other stacks: −0.14 V for 0.1 nm of its oxide, and −0.22 V for 0.7 nm (Zheng et al., IEEE Transactions on Electron Devices, 2022).", "limits": "There is no silicon channel, gate metal or fixed charge, and the layer was put at the interface by hand. The potentials have no explicit long-range electrostatics. PET-MAD's energies favour large dipoles more than r²SCAN's do, so it probably exaggerates differences between layers. The slab's free faces can set its gap. The melt's height is fixed by an assumed volume for each oxide, which the added thickness mostly repeats.", "note": "This is one small glass. Its step scatters from glass to glass by 0.6 to 1.2 V, depending on the layer, so only the mean of many is a prediction. A state's shares are as the DFT code divides it among the atoms, and another division would give other shares.", "zero_of_the_shifts": "The blank only adds HfO₂ to HfO₂, which should shift nothing, yet its vacuum step lies 0.21 ± 0.05 V from that of the stack with no layer, for an unknown cause. So the zero of these shifts is unsure by about that much, and those from the blank were mostly more negative than the measured ones. This layer's mean shift is negative from the blank and positive from the stack with no layer, so the calculation doesn't show which way it moves a threshold.", "threshold_shift_of_all_cells_V": {"mean": -0.165, "standard_error": 0.071, "cells": 128, "mean_from_the_stack_with_no_layer": 0.048}, "r2SCAN": {"vacuum_step_hafnia_less_silica_eV": -0.427, "slab_gap_eV": 4.117, "highest_filled_state_shares": {"Si": 0.0, "O": 0.95, "Hf": 0.05, "Y": 0.0}, "lowest_empty_state_shares": {"Si": 0.09, "O": 0.57, "Hf": 0.21, "Y": 0.14}, "threshold_shift_V": -0.64, "largest_force_left_eV_per_angstrom": 0.208, "dopants": {"Y": {"effective_coordination_number": 4.61, "oxygen_bond_angstrom": 2.194, "share_of_its_oxygens_on_Si": 0.78, "share_of_its_oxygens_on_Hf": 0.44}}, "Si_O_Si_bridges": 38, "oxygens_on_one_Si": 20, "O_O_bonds": 0}, "structure_from_the_learned_potentials": {"cell_angstrom": [10.5, 10.5, 28.0], "elements": "Si Si Si O O Si O Si O O O O O Si O Si O Si O O O Si O O Si O O O O O Si Si Si O Si Si O Si O O O O Si O Si O O O O O Si Si O O O Si Si O O O Si O O Si O O O O O O O O Hf O O O Hf O O O O O O O O O O O Hf Hf O O O O Hf O Hf Hf Hf Hf Hf O O O O Hf O Hf O Hf Hf O O O O Hf O O Hf O Hf Hf Hf O O Hf Hf O Hf Hf O O O O Hf O O O O O O O O O O O O O Y Y O O Y Y", "tags": "1000001001111010101000100000111111001100000110100011111111101111011010001222122122122221111112211121212112121222112111222112211122122121112212211111111111", "positions_angstrom": [[9.813, 6.238, 15.576], [4.351, 6.326, 8.892], [2.448, 8.462, 8.043], [2.838, 4.144, 6.203], [7.627, 9.33, 5.346], [5.653, 1.527, 7.793], [5.095, 0.84, 9.105], [7.677, 0.293, 6.04], [6.146, 0.677, 6.473], [8.807, 4.93, 15.631], [7.047, 3.206, 16.968], [3.972, 6.451, 10.464], [6.726, 6.67, 12.752], [7.079, 5.138, 6.146], [8.481, 9.921, 11.798], [1.261, 4.443, 6.453], [2.359, 4.485, 10.504], [0.442, 7.311, 6.394], [1.54, 8.341, 13.73], [1.574, 8.473, 6.66], [0.241, 3.421, 5.652], [9.214, 2.897, 5.968], [0.443, 3.593, 13.492], [8.537, 1.519, 5.309], [8.112, 7.9, 5.976], [5.745, 7.101, 8.734], [7.882, 7.853, 7.596], [10.353, 6.924, 7.845], [10.488, 3.567, 10.713], [0.461, 10.341, 11.023], [0.02, 7.453, 9.337], [9.499, 10.102, 10.498], [9.87, 3.309, 12.267], [0.308, 6.097, 10.171], [7.291, 6.694, 8.586], [4.309, 4.074, 6.882], [2.395, 8.433, 18.599], [8.403, 4.093, 17.055], [3.362, 9.729, 8.391], [4.557, 2.524, 7.194], [8.149, 4.062, 5.584], [8.451, 0.153, 7.458], [8.473, 1.536, 8.326], [9.48, 8.597, 9.814], [4.402, 10.032, 9.681], [7.405, 5.312, 7.737], [1.476, 8.279, 9.385], [3.285, 7.091, 7.958], [7.002, 2.208, 8.396], [9.685, 7.836, 5.541], [1.896, 6.807, 14.036], [1.338, 3.208, 14.821], [7.897, 6.408, 10.017], [2.452, 6.215, 12.577], [9.465, 1.749, 12.451], [8.95, 0.389, 13.142], [3.848, 0.513, 12.469], [8.99, 0.933, 9.724], [4.957, 10.057, 13.114], [4.376, 4.826, 8.316], [3.35, 5.327, 11.501], [8.52, 4.175, 12.373], [4.656, 4.58, 12.097], [0.887, 4.583, 9.787], [0.984, 4.418, 8.073], [3.396, 10.432, 10.932], [5.433, 9.058, 10.38], [9.368, 2.627, 7.566], [4.325, 2.003, 12.245], [7.318, 6.586, 5.411], [1.026, 5.926, 5.815], [5.529, 4.662, 5.956], [1.26, 10.178, 18.494], [3.855, 6.483, 20.868], [6.343, 1.237, 22.627], [3.856, 9.983, 20.87], [5.619, 2.993, 18.299], [6.385, 6.484, 20.671], [1.138, 6.479, 20.692], [5.324, 4.815, 19.082], [6.342, 4.734, 22.625], [3.543, 1.229, 22.688], [5.441, 1.117, 18.968], [8.782, 8.231, 22.691], [1.097, 4.73, 22.648], [6.342, 8.24, 22.621], [9.112, 2.976, 20.876], [7.998, 5.351, 18.018], [6.307, 9.803, 18.464], [3.738, 8.069, 17.124], [10.336, 1.144, 19.109], [0.428, 4.776, 19.056], [1.429, 4.069, 16.236], [6.384, 9.99, 20.667], [2.394, 6.48, 22.271], [5.077, 9.656, 16.895], [1.164, 6.625, 18.617], [4.711, 3.118, 13.867], [10.23, 1.228, 21.171], [6.174, 10.373, 15.236], [7.635, 9.981, 22.255], [10.482, 6.768, 16.957], [1.139, 9.981, 20.69], [4.063, 3.313, 17.232], [2.136, 1.376, 18.112], [2.394, 2.979, 22.271], [2.884, 3.64, 14.38], [10.227, 4.728, 21.173], [7.616, 10.1, 16.853], [7.635, 6.481, 22.258], [2.394, 9.98, 22.272], [9.112, 9.979, 20.874], [10.338, 8.318, 18.977], [9.6, 3.107, 17.374], [6.387, 2.979, 20.668], [0.761, 2.821, 18.408], [5.222, 4.733, 14.947], [2.428, 0.212, 13.194], [7.635, 2.977, 22.257], [3.542, 8.23, 22.687], [4.974, 4.733, 21.152], [3.455, 4.849, 16.2], [6.438, 6.471, 18.58], [1.139, 2.974, 20.689], [3.858, 2.982, 20.872], [9.133, 8.622, 17.201], [1.304, 10.227, 14.928], [2.868, 6.103, 17.701], [4.972, 8.234, 21.149], [4.975, 1.233, 21.151], [0.444, 6.132, 14.428], [1.098, 8.232, 22.648], [8.781, 4.727, 22.689], [8.712, 7.466, 15.487], [10.228, 8.231, 21.173], [7.651, 8.164, 18.522], [5.199, 1.619, 14.982], [0.122, 9.894, 16.79], [1.099, 1.232, 22.648], [8.785, 1.227, 22.69], [1.172, 1.676, 15.205], [9.112, 6.48, 20.879], [3.541, 4.732, 22.686], [2.606, 9.339, 16.119], [6.275, 8.523, 14.559], [7.563, 0.495, 13.912], [10.054, 10.086, 13.944], [5.1, 8.183, 18.994], [6.644, 6.469, 14.938], [6.92, 5.125, 11.422], [3.024, 6.674, 15.172], [5.399, 6.668, 16.837], [6.504, 8.788, 12.294], [1.848, 9.03, 11.711]]}, "structure_after_r2SCAN": {"cell_angstrom": [10.5, 10.5, 28.0], "elements": "Si Si Si O O Si O Si O O O O O Si O Si O Si O O O Si O O Si O O O O O Si Si Si O Si Si O Si O O O O Si O Si O O O O O Si Si O O O Si Si O O O Si O O Si O O O O O O O O Hf O O O Hf O O O O O O O O O O O Hf Hf O O O O Hf O Hf Hf Hf Hf Hf O O O O Hf O Hf O Hf Hf O O O O Hf O O Hf O Hf Hf Hf O O Hf Hf O Hf Hf O O O O Hf O O O O O O O O O O O O O Y Y O O Y Y", "tags": "1000001001111010101000100000111111001100000110100011111111101111011010001222122122122221111112211121212112121222112111222112211122122121112212211111111111", "positions_angstrom": [[9.482, 6.665, 15.442], [4.351, 6.326, 8.892], [2.448, 8.462, 8.043], [2.838, 4.144, 6.203], [7.627, 9.33, 5.346], [5.653, 1.527, 7.793], [5.225, 0.731, 9.094], [7.677, 0.293, 6.04], [6.146, 0.677, 6.473], [8.467, 5.363, 15.528], [6.736, 3.696, 16.897], [3.899, 6.502, 10.418], [6.662, 7.004, 12.79], [7.079, 5.138, 6.146], [8.42, 9.983, 11.72], [1.261, 4.443, 6.453], [2.295, 4.524, 10.502], [0.442, 7.311, 6.394], [1.287, 8.555, 13.505], [1.574, 8.473, 6.66], [0.241, 3.421, 5.652], [9.214, 2.897, 5.968], [0.229, 3.802, 13.464], [8.537, 1.519, 5.309], [8.112, 7.9, 5.976], [5.745, 7.101, 8.734], [7.882, 7.853, 7.596], [10.353, 6.924, 7.845], [10.41, 3.6, 10.692], [0.459, 10.241, 11.069], [0.0, 7.472, 9.334], [9.512, 10.097, 10.484], [9.719, 3.408, 12.218], [0.248, 6.108, 10.153], [7.291, 6.694, 8.586], [4.309, 4.074, 6.882], [2.126, 8.957, 18.516], [8.1, 4.56, 16.971], [3.362, 9.729, 8.391], [4.557, 2.524, 7.194], [8.149, 4.062, 5.584], [8.451, 0.153, 7.458], [8.473, 1.536, 8.326], [9.455, 8.632, 9.735], [4.25, 10.15, 9.712], [7.405, 5.312, 7.737], [1.471, 8.277, 9.372], [3.285, 7.091, 7.958], [7.002, 2.208, 8.396], [9.685, 7.836, 5.541], [1.536, 7.006, 13.831], [1.114, 3.426, 14.798], [7.898, 6.454, 10.016], [2.182, 6.441, 12.374], [9.349, 1.842, 12.441], [8.784, 0.472, 13.062], [3.575, 0.926, 12.338], [9.058, 0.952, 9.7], [4.789, 10.562, 12.917], [4.376, 4.826, 8.316], [3.192, 5.475, 11.474], [8.347, 4.237, 12.257], [4.527, 4.894, 12.188], [0.825, 4.602, 9.775], [0.984, 4.418, 8.073], [3.233, 10.886, 10.765], [4.928, 9.018, 10.576], [9.368, 2.627, 7.566], [3.849, 2.472, 12.261], [7.318, 6.586, 5.411], [1.026, 5.926, 5.815], [5.529, 4.662, 5.956], [0.962, 10.697, 18.453], [3.605, 7.004, 20.778], [6.092, 1.758, 22.537], [3.605, 10.503, 20.78], [5.353, 3.501, 18.269], [6.134, 7.004, 20.581], [0.887, 7.0, 20.602], [5.065, 5.347, 19.0], [6.091, 5.255, 22.535], [3.292, 1.75, 22.598], [5.209, 1.616, 18.896], [8.532, 8.752, 22.601], [0.846, 5.25, 22.558], [6.092, 8.76, 22.531], [8.861, 3.497, 20.786], [7.734, 5.842, 17.919], [6.091, 10.327, 18.376], [3.533, 8.546, 17.147], [10.053, 1.655, 19.006], [0.163, 5.291, 18.943], [1.122, 4.301, 16.216], [6.134, 10.511, 20.577], [2.143, 7.001, 22.181], [4.826, 10.177, 16.852], [0.87, 7.139, 18.508], [4.475, 3.5, 13.868], [9.979, 1.749, 21.081], [5.911, 10.72, 15.15], [7.384, 10.502, 22.165], [10.218, 7.205, 16.789], [0.888, 10.502, 20.6], [3.752, 3.735, 17.266], [1.856, 1.852, 18.024], [2.143, 3.5, 22.181], [2.644, 3.921, 14.409], [9.976, 5.249, 21.083], [7.382, 10.558, 16.695], [7.384, 7.002, 22.168], [2.143, 10.501, 22.182], [8.861, 10.5, 20.784], [10.058, 8.792, 18.869], [9.286, 3.578, 17.318], [6.136, 3.5, 20.578], [0.495, 3.335, 18.284], [4.914, 5.114, 14.993], [2.237, 0.403, 13.074], [7.384, 3.498, 22.167], [3.292, 8.751, 22.597], [4.723, 5.254, 21.062], [3.138, 5.23, 16.166], [6.21, 6.982, 18.52], [0.889, 3.495, 20.599], [3.607, 3.502, 20.782], [8.901, 9.088, 17.05], [1.121, 10.437, 14.768], [2.559, 6.606, 17.57], [4.722, 8.755, 21.059], [4.724, 1.753, 21.061], [0.044, 6.444, 14.242], [0.848, 8.752, 22.558], [8.53, 5.248, 22.599], [8.39, 7.902, 15.378], [9.977, 8.751, 21.083], [7.416, 8.667, 18.388], [5.119, 2.018, 14.913], [-0.02, 10.259, 16.695], [0.848, 1.753, 22.558], [8.534, 1.748, 22.6], [1.021, 1.88, 15.11], [8.862, 7.001, 20.789], [3.29, 5.253, 22.596], [2.478, 9.507, 15.832], [5.749, 8.841, 14.507], [7.313, 0.5, 13.687], [9.776, 10.224, 14.029], [4.885, 8.713, 18.932], [6.321, 6.838, 14.942], [6.804, 5.414, 11.513], [2.643, 6.781, 14.927], [5.119, 7.151, 16.814], [6.308, 9.121, 12.352], [2.054, 9.086, 11.606]]}, "run_times": ["melt and quench of 2 cells with the learned potential PET-MAD, 64 runs (154 atoms): 2,004 to 4,438 s each on 4 vCPUs (AMD EPYC, Intel Xeon).", "r²SCAN relaxation, 128 runs (154 atoms): 98 to 738 s each on 16 vCPUs (AMD EPYC, Intel Xeon).", "HSE06 single point, 4 runs (154 atoms): 364 to 607 s each on 16 vCPUs (AMD EPYC)."]}